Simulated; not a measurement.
{"formula": "ScHf3Mn8", "space_group": "Cm", "property": "magnetic moments under pressure", "method": {"name": "r²SCAN, from cells of slightly less and more volume with the shape and atoms relaxed, at 0 K", "program": "dft", "known_error": "In our tests of r²SCAN on three strongly magnetic metals, the net moment's fall with pressure was within 12% of the measured one in two of them, but three times too small in YFe₂, and in 29 crystals whose d ln m/d ln V was 1 or more, another meta-GGA found no magnetic order in half, and typically differed by a factor of two in the rest."}, "notes": ["r²SCAN can give V, Cr or Mn moments that are too large, or that the real metal lacks, and may then make it far too soft. In one test, on ten metals in which a third or more of the atoms were of those elements and had at least 1 μB, three bulk moduli were 24 to 43% below the measured ones, and the rest within 18%.", "The values leave out spin–orbit coupling.", "The remaining notes are on the crystal's structure and ground state.", "r²SCAN can give a metal moments that are too large, or that the real one lacks, and can choose the wrong order.", "r²SCAN's large moments on Mn made several metals' volumes over 5% too large in our tests."], "caution": "The crystal's structure or ground state is in some doubt; see the notes after the results.", "structure": {"cell": {"a": 8.781, "b": 5.214, "c": 8.935, "beta": 109.5}, "sites": [["Sc", "2a", 0, 0, 0], ["Hf", "2a", 0.1221, 0, 0.3795], ["Hf", "2a", 0.4945, 0, 0.4994], ["Hf", "2a", 0.617, 0, 0.8738], ["Mn", "2a", 0.0428, 0, 0.6881], ["Mn", "2a", 0.3085, 0, 0.9381], ["Mn", "2a", 0.5759, 0, 0.1878], ["Mn", "2a", 0.8071, 0, 0.4375], ["Mn", "4b", 0.2938, 0.2497, 0.6895], ["Mn", "4b", 0.3259, 0.2509, 0.1864]], "relaxed_in": "r²SCAN", "starting_structure": "a calculated one from the Alexandria database"}, "values": {"log_moment_slope_with_log_volume": 1.46, "hydrostatic_bulk_modulus_GPa": 77.8}, "ground_state": {"method": "r²SCAN", "program": "dft", "energy_above_hull_meV_per_atom": 36, "magnetic_order": "ferrimagnetic", "kind_of_order_is_decided_in_this_method": false}, "notes_on_the_results": {"notes": ["With 2% less and more volume (steps of 0.02 in ln V), and the shape and atoms relaxed, in the same magnetic order, the pressure changes by +1.57 and −1.54 GPa, which is a bulk modulus of 77.8 GPa. Each 1% of volume changes a by 0.38%, b by 0.28% and c by 0.36%, and the angles too.", "The integral of the spin density's size, which is 2.42 μB per atom, changes by −3.05% when squeezed and by +2.80% when stretched, so d ln m/d ln V is 1.46. The net moment changes by −0.137 and +0.080 μB per formula unit.", "The remaining notes are on the crystal's structure and ground state.", "The crystal's relaxation began in space group R3m with 12 atoms in the primitive cell, and didn't keep that symmetry.", "The magnetic order is undecided, since the lowest states are too close to rank with confidence."]}, "run_times": {"this_property": ["r²SCAN relaxation in a fixed cell, 7 runs (12 atoms, 500 k-points, spin-polarised): from 85 s (1 step) to 4.5 min (5 steps) on 16 vCPUs (Intel Xeon), summing to 20 min."]}}